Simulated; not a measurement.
{"series": "Ions by the loss of C2Me2 from M(C2Me2)(CO)4, in the gas", "what_changes": "the central atom, M", "about": "These values are gathered from the members' own records, and the series may have further members that aren't given here. A pair of members is compared in the methods that have both. The methods disagree on it if two put it in opposite orders, each by more than any stated margin, and it's otherwise too close to tell if one is within that margin. Signs are counted likewise. A percentage is null where the mean size is within the margin. Agreement between methods doesn't show that they're right.", "quantities": [{"quantity": "the threshold at 0 K of dissociative ionisation, in eV", "methods_and_checks": ["A threshold is the least energy that an electron has to bring for the parts at rest, with no barrier or resonance calculated, and a negative one means that the step gives out energy. Single points in PySCF, in a triple-zeta basis with diffuse functions (quadruple zeta for CCSD(T)), on ωB97X-D3(BJ) structures, with a shared spin–orbit shift and, unless the value is vertical, zero-point energy. A member may never have been made. Each ion has the lowest form that any start reached. Other isomers weren't searched for, and may lie lower. The check that follows covers only the members that are marked as within it. On 16 measured thresholds of dissociative ionisation (of halomethanes, three hydrides and three carbonyls), ωB97M-V is off by a mean of 0.25 eV (2.1%), which passes the limit of 3% that was set beforehand, as do its trends."], "members": [{"member": "e⁻ + Cr(C2Me2)(CO)4 → Cr(CO)4⁺ + MeC≡CMe + 2 e⁻", "note": "The methods disagree on the spin of Cr(CO)4⁺: the quartet is lower in PBE0-D3(BJ) and r²SCAN-D4, by up to 0.15 eV. The relaxed Cr(CO)4⁺ is taken as the sextet in every method. ωB97M-V lies 0.84 eV outside the other functionals' range for this value, so the main value is unsure. In smaller compounds of transition metals where it did so, CCSD(T) usually lay towards the others.", "ωB97M-V": 8.18, "PBE0-D3(BJ)": 9.02, "r²SCAN-D4": 9.88, "B2GP-PLYP-D3(BJ)": 10.11}, {"member": "e⁻ + W(C2Me2)(CO)4 → W(CO)4⁺ + MeC≡CMe + 2 e⁻", "note": "ωB97M-V lies 0.37 eV outside the other functionals' range for this value, so the main value is unsure. In smaller compounds of transition metals where it did so, CCSD(T) usually lay towards the others.", "ωB97M-V": 10.38, "PBE0-D3(BJ)": 10.76, "r²SCAN-D4": 10.84, "B2GP-PLYP-D3(BJ)": 10.83}, {"member": "e⁻ + Fe(C2Me2)(CO)4 → Fe(CO)4⁺ + MeC≡CMe + 2 e⁻", "note": "The methods disagree on the spin of Fe(CO)4⁺: the quartet is lower in ωB97M-V, by up to 0.05 eV. The relaxed Fe(CO)4⁺ is taken as the doublet in every method. ωB97M-V lies 0.39 eV outside the other functionals' range for this value, so the main value is unsure. In smaller compounds of transition metals where it did so, CCSD(T) usually lay towards the others. Its own record has more doubts.", "ωB97M-V": 7.95, "PBE0-D3(BJ)": 8.33, "r²SCAN-D4": 9.02, "B2GP-PLYP-D3(BJ)": 10.02}, {"member": "e⁻ + Ru(C2Me2)(CO)4 → Ru(CO)4⁺ + MeC≡CMe + 2 e⁻", "note": "ωB97M-V lies 0.35 eV outside the other functionals' range for this value, so the main value is unsure. In smaller compounds of transition metals where it did so, CCSD(T) usually lay towards the others.", "ωB97M-V": 8.23, "PBE0-D3(BJ)": 8.58, "r²SCAN-D4": 8.84, "B2GP-PLYP-D3(BJ)": 8.91}], "agreement": {"margin": 0.05, "all methods": {"on_each_member's_sign": {"agree": 4, "disagree": 0}, "on_each_pair's_order": {"agree": 4, "disagree": 1, "too_close_to_tell": 1}}, "PBE0-D3(BJ) against ωB97M-V": {"on_each_member's_sign": {"agree": 4, "disagree": 0}, "on_each_pair's_order": {"agree": 5, "disagree": 0, "too_close_to_tell": 1}, "mean_difference": 0.487, "mean_absolute_difference_as_percent_of_the_mean_size": 5.6, "mean_absolute_difference_in_changes_between_members_as_percent_of_their_mean_size": 20.0}, "r²SCAN-D4 against ωB97M-V": {"on_each_member's_sign": {"agree": 4, "disagree": 0}, "on_each_pair's_order": {"agree": 4, "disagree": 1, "too_close_to_tell": 1}, "mean_difference": 0.96, "mean_absolute_difference_as_percent_of_the_mean_size": 11.1, "mean_absolute_difference_in_changes_between_members_as_percent_of_their_mean_size": 56.9}, "B2GP-PLYP-D3(BJ) against ωB97M-V": {"on_each_member's_sign": {"agree": 4, "disagree": 0}, "on_each_pair's_order": {"agree": 4, "disagree": 1, "too_close_to_tell": 1}, "mean_difference": 1.28, "mean_absolute_difference_as_percent_of_the_mean_size": 14.8, "mean_absolute_difference_in_changes_between_members_as_percent_of_their_mean_size": 83.2}}}, {"quantity": "the threshold at 0 K of dissociative attachment, with the electron on what remains, in eV", "methods_and_checks": ["A threshold is the least energy that an electron has to bring for the parts at rest, with no barrier or resonance calculated, and a negative one means that the step gives out energy. Single points in PySCF, in a triple-zeta basis with diffuse functions (quadruple zeta for CCSD(T)), on ωB97X-D3(BJ) structures, with a shared spin–orbit shift and, unless the value is vertical, zero-point energy. A member may never have been made. Each ion has the lowest form that any start reached. Other isomers weren't searched for, and may lie lower. Thresholds of attachment aren't checked against measurements."], "members": [{"member": "e⁻ + Cr(C2Me2)(CO)4 → Cr(CO)4⁻ + MeC≡CMe", "note": "In the reference determinant of B2GP-PLYP-D3(BJ), Cr(CO)4⁻ is a mixture of spins (⟨S²⟩ is 0.96, against 0.75 for a pure doublet), which makes B2GP-PLYP-D3(BJ) less sure.", "ωB97M-V": 0.42, "PBE0-D3(BJ)": 0.32, "r²SCAN-D4": 0.17, "B2GP-PLYP-D3(BJ)": 0.48}, {"member": "e⁻ + W(C2Me2)(CO)4 → W(CO)4⁻ + MeC≡CMe", "ωB97M-V": 0.7, "PBE0-D3(BJ)": 0.5, "r²SCAN-D4": 0.32, "B2GP-PLYP-D3(BJ)": 0.54}, {"member": "e⁻ + Fe(C2Me2)(CO)4 → Fe(CO)4⁻ + MeC≡CMe", "note": "The double hybrid lies 1.32 eV outside the other functionals' range for this value. Either side may be wrong, as where one determinant describes a species badly. In the reference determinant of B2GP-PLYP-D3(BJ), Fe(CO)4⁻ is a mixture of spins (⟨S²⟩ is 1.73, against 0.75 for a pure doublet), which makes B2GP-PLYP-D3(BJ) less sure.", "ωB97M-V": -0.94, "PBE0-D3(BJ)": -1.14, "r²SCAN-D4": -1.31, "B2GP-PLYP-D3(BJ)": 0.39}, {"member": "e⁻ + Ru(C2Me2)(CO)4 → Ru(CO)4⁻ + MeC≡CMe", "ωB97M-V": -0.6, "PBE0-D3(BJ)": -0.82, "r²SCAN-D4": -1.0, "B2GP-PLYP-D3(BJ)": -0.84}], "agreement": {"margin": 0.05, "all methods": {"on_each_member's_sign": {"agree": 3, "disagree": 1}, "on_each_pair's_order": {"agree": 5, "disagree": 1}}, "PBE0-D3(BJ) against ωB97M-V": {"on_each_member's_sign": {"agree": 4, "disagree": 0}, "on_each_pair's_order": {"agree": 6, "disagree": 0}, "mean_difference": -0.18, "mean_absolute_difference_as_percent_of_the_mean_size": 27.1, "mean_absolute_difference_in_changes_between_members_as_percent_of_their_mean_size": 6.1}, "r²SCAN-D4 against ωB97M-V": {"on_each_member's_sign": {"agree": 4, "disagree": 0}, "on_each_pair's_order": {"agree": 6, "disagree": 0}, "mean_difference": -0.35, "mean_absolute_difference_as_percent_of_the_mean_size": 52.6, "mean_absolute_difference_in_changes_between_members_as_percent_of_their_mean_size": 7.7}, "B2GP-PLYP-D3(BJ) against ωB97M-V": {"on_each_member's_sign": {"agree": 3, "disagree": 1}, "on_each_pair's_order": {"agree": 5, "disagree": 1}, "mean_difference": 0.248, "mean_absolute_difference_as_percent_of_the_mean_size": 67.3, "mean_absolute_difference_in_changes_between_members_as_percent_of_their_mean_size": 83.0}}}]}